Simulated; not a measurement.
{"formula": "Zr3Rh", "space_group": "P4/mmm", "property": "electric field gradients and quadrupole couplings", "method": {"name": "r²SCAN", "program": "dft", "known_error": "In our tests on 74 crystals, 83 quadrupole couplings of various elements lay typically 10% from the measured ones, and within 25% four times in five, though small ones can be far off."}, "notes": ["The gradients are for atoms at rest. Vzz is the tensor's principal value of largest size. A coupling is the size of eQVzz/h, for the isotope's tabulated quadrupole moment Q (Stone, IAEA, INDC(NDS)-0833, 2021). A site's number counts its element's sites in the structure's order."], "caution": "Some of these results are doubtful; see the notes after them.", "values": {"sites": {"Zr1": {"Vzz_1e21_V_per_m2": 5.77, "asymmetry": 0.0, "Vzz_axis": "along c", "isotope": "91Zr", "quadrupole_coupling_size_MHz": 24.5, "highest_NQR_line_MHz": 7.36}, "Zr2": {"Vzz_1e21_V_per_m2": 1.61, "asymmetry": 0.0, "Vzz_axis": "along c", "isotope": "91Zr", "quadrupole_coupling_size_MHz": 6.87, "highest_NQR_line_MHz": 2.06}, "Rh": {"Vzz_1e21_V_per_m2": -2.81, "asymmetry": 0.0}}}, "structure": {"cell": {"a": 3.316, "c": 7.366}, "sites": [["Zr", "1a", 0, 0, 0], ["Zr", "2h", 0.5, 0.5, 0.282], ["Rh", "1b", 0, 0, 0.5]], "relaxed_in": "r²SCAN", "starting_structure": "a calculated one from the Alexandria database"}, "ground_state": {"method": "r²SCAN", "program": "dft", "energy_above_hull_meV_per_atom": 21, "magnetic_order": "none"}, "notes_on_the_results": {"notes": ["At Rh, a coarser mesh of k-points may change the gradient by up to a quarter, or by 0.04 × 10²¹ V/m² where it is small.", "The remaining notes are on the crystal's structure and ground state.", "The crystal lies 21 meV per atom above another structure of this formula, one built by analogy in space group Cmcm."]}, "run_times": {"this_property": ["r²SCAN single point with electric field gradients (4 atoms, 12,500 k-points): 18 s on 16 vCPUs (Intel Xeon).", "r²SCAN single point with electric field gradients (4 atoms, 5,054 k-points): 34 s on 4 vCPUs (Intel Xeon).", "Together these used 7.1 vCPU-minutes."]}}